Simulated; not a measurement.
{"formula": "RuSi", "space_group": "Pnma", "property": "Mössbauer parameters", "of": {"nucleus": "99Ru"}, "method": {"name": "r²SCAN", "program": "dft", "known_error": "In our tests its isomer shifts missed 11 measured ones by 0.06 mm/s on average, of a range of 1.9."}, "notes": ["The parameters are for atoms at rest. Velocities are for the γ ray of 89.4 keV. The coupling is eQVzz, for the excited level's tabulated quadrupole moment Q of +231 mb (Stone, IAEA, INDC(NDS)-0833, 2021).", "The isomer shift is against Ru metal, from the density at the nucleus by a straight line that is fitted to the measured shifts of 11 sites. Four of those are complex ions, which we calculated in salts of our own choice. We haven't compared this nucleus's calculated couplings with measured ones."], "values": {"sites": {"Ru": {"isomer_shift_mm_per_s": -0.33, "quadrupole_coupling_mm_per_s": 0.46, "Vzz_1e21_V_per_m2": 5.91, "asymmetry": 0.62, "Vzz_axis": "along b"}}}, "structure": {"cell": {"a": 5.733, "b": 2.963, "c": 6.323}, "sites": [["Ru", "4c", 0.0114, 0.25, 0.1963], ["Si", "4c", 0.1822, 0.25, 0.5533]], "relaxed_in": "r²SCAN", "starting_structure": "a calculated one from the Alexandria database"}, "ground_state": {"method": "r²SCAN", "program": "dft", "energy_above_hull_meV_per_atom": 83, "magnetic_order": "none"}, "notes_on_the_results": {"notes": ["By Löwdin's projections, Ru's d orbitals hold 7.47 electrons, and dxy + dx²−y² − (dxz + dyz)/2 − dz² is +0.11, with z along the axis of Vzz. These counts move charge from anions to cations, so they compare only between sites with like neighbours, and to about 0.03 electron. A positive imbalance makes Vzz more positive, but uneven p orbitals, which aren't counted, often outweigh it.", "The remaining notes are on the crystal's structure and ground state.", "The crystal lies 83 meV per atom above another structure of this formula, one from the Materials Project in space group P2_13."]}, "run_times": {"this_property": ["r²SCAN single point with electric field gradients, 2 runs (8 atoms): 10 s (1,680 k-points) and 13 s (3,420 k-points) on 16 vCPUs (AMD EPYC).", "r²SCAN single point (8 atoms, 840 k-points): 24 s on 4 vCPUs (AMD EPYC).", "Together these used 7.7 vCPU-minutes."]}}